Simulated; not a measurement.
{"formula": "Ca2Ag12Ga5", "space_group": "R-3m", "property": "electric field gradients and quadrupole couplings", "method": {"name": "r²SCAN", "program": "dft", "known_error": "In our tests on 74 crystals, 83 quadrupole couplings of various elements lay typically 10% from the measured ones, and within 25% four times in five, though small ones can be far off."}, "notes": ["The gradients are for atoms at rest. Vzz is the tensor's principal value of largest size. A coupling is the size of eQVzz/h, for the isotope's tabulated quadrupole moment Q (Stone, IAEA, INDC(NDS)-0833, 2021). A site's number counts its element's sites in the structure's order."], "caution": "Some of these results are doubtful; see the notes after them.", "values": {"sites": {"Ca": {"Vzz_1e21_V_per_m2": 1.21, "asymmetry": 0.0, "isotope": "43Ca", "quadrupole_coupling_size_MHz": 1.19, "highest_NQR_line_MHz": 0.255}, "Ag1": {"Vzz_1e21_V_per_m2": -5.5, "asymmetry": 0.23}, "Ag2": {"Vzz_1e21_V_per_m2": -4.93, "asymmetry": 0.94}, "Ga1": {"Vzz_1e21_V_per_m2": -6.68, "asymmetry": 0.0, "Vzz_axis": "along c (towards a neighbouring Ga)", "isotope": "69Ga", "quadrupole_coupling_size_MHz": 27.6, "highest_NQR_line_MHz": 13.8}, "Ga2": {"Vzz_1e21_V_per_m2": 5.01, "asymmetry": 0.26, "Vzz_axis": "at 60° to its shortest bond (to Ag)", "isotope": "69Ga", "quadrupole_coupling_size_MHz": 20.7, "highest_NQR_line_MHz": 10.5}}}, "structure": {"cell": {"a": 9.461, "c": 13.854}, "sites": [["Ca", "6c", 0, 0, 0.3385], ["Ag", "18f", 0.3029, 0, 0], ["Ag", "18h", 0.1632, 0.8368, 0.1818], ["Ga", "6c", 0, 0, 0.0921], ["Ga", "9d", 0.5, 0, 0.5]], "relaxed_in": "r²SCAN", "starting_structure": "a calculated one from the Alexandria database"}, "ground_state": {"method": "r²SCAN", "program": "dft", "energy_above_hull_meV_per_atom": 65, "magnetic_order": "none"}, "notes_on_the_results": {"notes": ["By Löwdin's projections, Ga1's p orbital along the axis of Vzz holds 0.85 electrons, and the two across it 0.77 each on average; Ga2's p orbital along the axis of Vzz holds 0.77 electrons, and the two across it 1.01 each on average. These counts move charge from anions to cations, so they compare only between sites with like neighbours, and to about 0.03 electron. In our tests such counts followed large changes of a gradient, but not always those of about 10%.", "At Ca, Ag1 and Ag2, a coarser mesh of k-points may change the gradient by up to a quarter, or by 0.04 × 10²¹ V/m² where it is small.", "Where the asymmetry is near 1, Vzz's sign and axis say little."]}, "run_times": {"this_property": ["r²SCAN single point with electric field gradients, 2 runs (19 atoms): 25 s (9×9×9 k-mesh) and 25 s (7×7×7 k-mesh) on 16 vCPUs.", "r²SCAN single point (19 atoms, 7×7×7 k-mesh): 19 s on 16 vCPUs (AMD EPYC).", "Together these used 18 vCPU-minutes."]}}